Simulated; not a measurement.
{"formula": "ZnGa3", "space_group": "P4/mmm", "property": "relaxed structure and formation energy", "method": {"name": "r²SCAN", "program": "dft", "known_error": "On alloys and other crystals with few anions or none in our tests, it missed measured formation enthalpies by 0.05 eV per atom and volumes by 1.5% on average. Its competing phases and elements may have used any of our builds. Put on one zero, their energies agreed within 0.13 meV per atom in nine of ten, but about one magnetic run in fifty ended in another state."}, "notes": ["A learned potential took the relaxation's first steps, and DFT finished it. No distortion of lower symmetry was looked for, except any that an order of spins or orbitals brings, so the crystal may be unstable against one.", "The hull is built from a list of measured and predicted phases of these elements, in the same method. Most of those were relaxed by a learned potential and then loosely by DFT, which in a few left the potential's cell as it was.", "The states at the Fermi level are averaged over about 0.1 eV.", "A label such as Ga1 counts that element's sites, in the structure's order.", "The formation energy is relative to hcp Zn and α-Ga."], "values": {"formation_energy_eV_per_atom": 0.149, "energy_above_hull_meV_per_atom": 149, "cohesive_energy_eV_per_atom": 2.35, "band_gap_eV": 0.0, "states_at_fermi_level_per_eV_per_atom": 0.37, "unenhanced_sommerfeld_coefficient_mJ_per_K2_per_mol_of_atoms": 0.88, "density_g_per_cm3": 6.55, "volume_Å3_per_atom": 17.39, "magnetic_order": "none", "dimensions_of_bonding": 3, "is_polar": false, "nearest_neighbours_Å": {"Ga–Ga": 2.61, "Zn–Zn": 2.61}, "neighbours": {"Zn": "2 Zn at 2.61 Å (180° apart) and 8 Ga at 2.89 Å", "Ga1": "10 Ga (2 at 2.61 and 8 at 2.89 Å)", "Ga2": "6 Ga (2 at 2.61 and 4 at 2.89 Å) and 4 Zn at 2.89 Å"}, "lowest_mixture_of_other_formulas": [{"formula": "Ga", "share_of_atoms": 0.75}, {"formula": "Zn", "share_of_atoms": 0.25}], "energy_above_that_mixture_meV_per_atom": 149}, "structure": {"cell": {"a": 5.158, "c": 2.614}, "sites": [["Zn", "1a", 0, 0, 0], ["Ga", "1c", 0.5, 0.5, 0], ["Ga", "2e", 0, 0.5, 0.5]], "relaxed_in": "r²SCAN", "before_relaxation": {"source": "a calculated one from the Alexandria database", "space_group": "Pmm2", "cell": {"a": 2.8, "b": 5.097, "c": 5.098}, "sites": [["Zn", "1a", 0, 0, 0], ["Ga", "1b", 0, 0.5, 0.4895], ["Ga", "1c", 0.5, 0, 0.5], ["Ga", "1d", 0.5, 0.5, 0.9889]]}}, "notes_on_the_results": {"notes": ["The crystal's relaxation began in space group Pmm2 with 4 atoms in the primitive cell, and ended within 0.03 Å of the higher symmetry of space group P4/mmm.", "Another structure of this formula, one from the Materials Project in space group Pm-3m, lies 20 meV per atom below the crystal. That structure has a formation energy of 0.129 eV per atom and 17.0 Å³ per atom, and is listed with 4 atoms in its primitive cell. On its own mesh of k-points, that structure's gap is zero in r²SCAN.", "No moments survive from a start with parallel spins."]}, "run_times": {"relaxation_and_ground_state": ["The learned potential PET-MAD, first guess at the structure, which DFT may not use (4 atoms): 9 s on 4 vCPUs (Intel Xeon).", "r²SCAN single point, 3 runs (4 atoms): from 10 s (450 k-points, light settings) to 14 s (450 k-points, spin-polarised, light settings) on 4 vCPUs (Intel Xeon), summing to 35 s.", "r²SCAN relaxation (4 atoms, 528 k-points, 9 steps): 38 s on 4 vCPUs (Intel Xeon).", "r²SCAN relaxation (4 atoms, 3,000 k-points, 12 steps): 92 s on 16 vCPUs (Intel Xeon).", "r²SCAN single point with band energies (4 atoms, 648 k-points, bands at 288 k-points): 14 s on 4 vCPUs (Intel Xeon).", "Together these used 31 vCPU-minutes."]}}